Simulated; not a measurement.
{"formula": "NaCo2InF8", "space_group": "Cmmm", "property": "magnetic ground state among collinear orders", "method": {"name": "r²SCAN+U (U = 2.3 eV on Co)", "program": "dft", "known_error": "On oxides and halides with a U in our tests, it told rightly whether a magnet has a net moment or is an antiferromagnet in 158 of 184, missed measured ordered moments by 0.3 μB on average, and gave an order to 10 of 11 that really have none. Its competing phases and elements may have used any of our builds. Put on one zero, their energies agreed within 0.13 meV per atom in nine of ten, but about one magnetic run in fifty ended in another state."}, "notes": ["The moments are spins alone, and a site's is that within a sphere whose radius is about 0.4 of its atom's shortest bond.", "In our tests on five chlorides and bromides, the gap in r²SCAN with a U was up to 1.5 eV too narrow. We have tested no fluoride, whose gap may be several eV too narrow."], "caution": "Some of these results are doubtful; see the notes after them.", "values": {"magnetic_order": "antiferromagnetic", "kind_of_order_is_decided_in_this_method": true, "net_moment_μB_per_formula_unit": 0.0, "site_moments_μB": {"Co": [2.64, -2.64]}, "list_of_orders": [{"order": "spins opposed in all of the Co–Co pairs at 3.16 Å, all at 3.36 Å and half at 4.86 Å", "energy_meV_per_magnetic_atom": -2.3}, {"order": "the ground state's order (spins opposed in all of the Co–Co pairs at 3.16 Å, all at 3.36 Å and none at 4.86 Å)", "energy_meV_per_magnetic_atom": -2.2}, {"order": "spins opposed in none of the Co–Co pairs at 3.16 Å, all at 3.36 Å and half at 4.86 Å", "energy_meV_per_magnetic_atom": -2.1}, {"order": "spins opposed in none of the Co–Co pairs at 3.16 Å, all at 3.36 Å and none at 4.86 Å", "energy_meV_per_magnetic_atom": -1.9}, {"order": "parallel spins", "energy_meV_per_magnetic_atom": 0}]}, "structure": {"cell": {"a": 6.861, "b": 6.886, "c": 6.52}, "sites": [["Na", "2a", 0, 0, 0], ["Co", "4l", 0, 0.5, 0.2423], ["In", "2d", 0, 0, 0.5], ["F", "4i", 0, 0.3178, 0], ["F", "4j", 0, 0.3085, 0.5], ["F", "8o", 0.2051, 0, 0.268]], "relaxed_in": "r²SCAN+U (U = 2.3 eV on Co)", "starting_structure": "a calculated one from the Alexandria database"}, "ground_state": {"method": "r²SCAN+U", "program": "dft", "energy_above_hull_meV_per_atom": 23}, "notes_on_the_results": {"notes": ["By their coarse meshes of k-points, the list's energies can be several meV off.", "Spins are opposed in all of the Co–Co pairs at 3.16 Å and in all at 3.36 Å. The spins form alternating (001) layers, 3.2 to 3.4 Å apart.", "This is the lowest state found from 13 collinear starts. The list's distances and energies, per Co, are from rougher runs with fewer k-points, on the structure relaxed from parallel spins. With the full k-points, and relaxed only where that promised a gain, this state lies 2.2 meV per Co below parallel spins. Relaxing this order promised next to no gain, so its structure is the one to which the parallel start relaxed. The order that is lowest in the list has no final run to set against this one, so the pattern of the opposed spins is in doubt. The list leaves out further states, from −1.5 up.", "The electrons with a U may settle in several states, and this is the lowest that a search found in this cell."]}}